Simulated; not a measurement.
{"material": "amorphous HfO₂ on SiGe", "family": "amorphous oxides melted in DFT on cubic channels", "design": {"channel": "SiGe", "host": "Hf", "guest": null, "share": 0.1, "nitrogen": 0}, "what": "one periodic stack of amorphous HfO₂ and SiGe(001), with two interfaces", "formula": "Hf38Ge44O92Si44", "method": "A stack is periodic, with two abrupt interfaces on SiGe(001), and has no native oxide, interlayer, hydrogen or fixed charge. The insulator has just enough extra anions to take the electrons of the faces' cut bonds. The channel is an unstrained, ordered cell of eight atoms, and not a random alloy. The insulator was first melted and quenched between the faces by the learned potential PET-MAD. It was melted again by Langevin dynamics in r²SCAN (420 eV, Γ point, steps of 3 fs, every mass set to 25 u), for 3.6 ps at 4500 K, and cooled over 8.1 ps. The channel was held as the potential had left it, and its outer three planes were freed below 1100 K. Then r²SCAN relaxed it for up to about eight steps at one k-point, with the channel's inner planes held, and lined up the two sides by the potentials at their atoms. The insulator's edges are medians over 6 cells of the glass alone, which PET-MAD quenched and r²SCAN relaxed. They are from PBE0 with 1/ε∞ of exact exchange, in one snapshot of PET-MAD's zero-point and 300 K vibrations. The channel's edges are HSE06's at r²SCAN's lattice, with the valence edge raised as spin–orbit coupling raises r²SCAN's. The code is our DFT code, but for the channel's lattice and spin–orbit shift and the glass's ε∞, which are VASP's.", "check_against_measurements": {"summary": "This method failed its check, on eight pairs whose measured values were already known, all by internal photoemission in one group. The insulator's conduction edge over the channel's valence edge was 0.46 eV off about its mean miss (root mean square), where 0.35 was asked. The same stacks gave about 0.6 without the DFT melt, and one value for every pair would give 0.22. The edge lay 0.4 eV too low on silicon, on average, with ZrO₂'s 0.9 eV too low, and 0.4 eV too high on Ge and GaAs. Barriers for holes weren't scored. The channel's gap, which the barrier for electrons subtracts, is unchecked, as are the density, the permittivity and the bonds.", "properties": {}}, "caveats": ["The channel's faces keep much of the shape that the potential gave them. In trials, about three quarters of silicon's bonds to the insulator outlasted the DFT melt, and a third of Ge's and GaAs's. A silica-rich glass may melt only in part, as half or more of a silica layer's bonds outlasted it too.", "A stack has a gap if r²SCAN gives it over 0.3 eV at its one k-point. The others are averaged in, and the mean is unsound if they are the majority.", "By our own rule, a cell is partly crystallised if its cations' strongest Bragg peak is over half a perfect crystal's. Glassy ones have 0.15 to 0.4 of it, and some lie between.", "The hybrid's gaps of these glasses can miss those of real films by about 2 eV either way. Silica's is 9.9 eV against a measured 8.9 (Afanas'ev and Stesmans, 2000)."], "this_stack": {"electron_barrier_ev": 2.095, "hole_barrier_ev": 3.257, "r2scan_gap_at_one_k_point_ev": 1.056}, "mean_of_all_stacks": {"electron_barrier_ev": 1.958, "hole_barrier_ev": 3.394, "percent_with_a_gap": 100.0}, "partly_crystallised": false, "strongest_bragg_peak_of_the_cations": 0.282, "mean_atom_of_the_channel_faces": {"bonds_to_insulator_anions": 2.0, "bonds_to_insulator_cations": 0.062, "bonds_along_the_face": 0.125, "share_with_under_four_bonds": 0.062}, "largest_force_left_ev_angstrom": 0.153, "without_the_dft_melt": {"electron_barrier_ev": 2.322, "hole_barrier_ev": 3.03}, "share_of_face_bonds_that_outlasted_the_dft_melt": 0.65, "share_of_insulator_bonds_that_outlasted_it": 0.2, "oxygen_oxygen_bonds": 0, "structure_from_learned_potential": {"lattice_angstrom": [[11.106, 0.0, 0.0], [0.0, 11.106, 0.0], [0.0, 0.0, 29.839]], "sites_fractional": [["Si", 0.0425, 0.0373, 0.4624], ["Ge", 0.2062, 0.2013, 0.4603], ["Si", 0.9888, 0.4819, 0.4728], ["Ge", 0.2627, 0.7765, 0.4641], ["Si", 0.4787, 0.9564, 0.4919], ["Ge", 0.7817, 0.2719, 0.4644], ["Si", 0.5378, 0.5273, 0.4731], ["Ge", 0.7417, 0.749, 0.4683], ["Si", 0.121, 0.3747, 0.4213], ["Ge", 0.3792, 0.1214, 0.4173], ["Si", 0.1219, 0.8815, 0.4166], ["Ge", 0.3889, 0.6271, 0.4241], ["Si", 0.625, 0.3811, 0.4223], ["Ge", 0.8899, 0.1297, 0.417], ["Si", 0.6116, 0.8942, 0.4263], ["Ge", 0.8884, 0.6278, 0.4235], ["Si", 0.0077, 0.2561, 0.3707], ["Ge", 0.2497, 0.0011, 0.3702], ["Si", 0.0023, 0.7505, 0.373], ["Ge", 0.2517, 0.5034, 0.3762], ["Si", 0.5069, 0.2536, 0.374], ["Ge", 0.7467, 0.003, 0.3756], ["Si", 0.5069, 0.7562, 0.3753], ["Ge", 0.7517, 0.5057, 0.3748], ["Si", 0.1223, 0.125, 0.3257], ["Ge", 0.3778, 0.375, 0.3257], ["Si", 0.1223, 0.625, 0.3257], ["Ge", 0.3778, 0.875, 0.3257], ["Si", 0.6223, 0.125, 0.3257], ["Ge", 0.8778, 0.375, 0.3257], ["Si", 0.6223, 0.625, 0.3257], ["Ge", 0.8778, 0.875, 0.3257], ["Si", 0.0027, 0.0, 0.2792], ["Ge", 0.2472, 0.25, 0.2792], ["Si", 0.0027, 0.5, 0.2792], ["Ge", 0.2472, 0.75, 0.2792], ["Si", 0.5027, 0.0, 0.2792], ["Ge", 0.7472, 0.25, 0.2792], ["Si", 0.5027, 0.5, 0.2792], ["Ge", 0.7472, 0.75, 0.2792], ["Si", 0.1223, 0.375, 0.2326], ["Ge", 0.3778, 0.125, 0.2326], ["Si", 0.1223, 0.875, 0.2326], ["Ge", 0.3778, 0.625, 0.2326], ["Si", 0.6223, 0.375, 0.2326], ["Ge", 0.8778, 0.125, 0.2326], ["Si", 0.6223, 0.875, 0.2326], ["Ge", 0.8778, 0.625, 0.2326], ["Si", 0.0027, 0.25, 0.1861], ["Ge", 0.2472, 0.0, 0.1861], ["Si", 0.0027, 0.75, 0.1861], ["Ge", 0.2472, 0.5, 0.1861], ["Si", 0.5027, 0.25, 0.1861], ["Ge", 0.7472, 0.0, 0.1861], ["Si", 0.5027, 0.75, 0.1861], ["Ge", 0.7472, 0.5, 0.1861], ["Si", 0.1223, 0.125, 0.1396], ["Ge", 0.3778, 0.375, 0.1396], ["Si", 0.1223, 0.625, 0.1396], ["Ge", 0.3778, 0.875, 0.1396], ["Si", 0.6223, 0.125, 0.1396], ["Ge", 0.8778, 0.375, 0.1396], ["Si", 0.6223, 0.625, 0.1396], ["Ge", 0.8778, 0.875, 0.1396], ["Si", 0.0027, 0.0027, 0.0911], ["Ge", 0.2444, 0.2548, 0.0945], ["Si", 0.0054, 0.5009, 0.092], ["Ge", 0.2506, 0.7479, 0.091], ["Si", 0.5032, 0.0017, 0.0933], ["Ge", 0.7507, 0.2474, 0.0893], ["Si", 0.5096, 0.4938, 0.0955], ["Ge", 0.7447, 0.7523, 0.0941], ["Si", 0.1249, 0.3761, 0.0447], ["Ge", 0.3877, 0.1421, 0.0515], ["Si", 0.1323, 0.8858, 0.0452], ["Ge", 0.3905, 0.6148, 0.0499], ["Si", 0.6256, 0.3809, 0.0448], ["Ge", 0.8813, 0.1251, 0.0394], ["Si", 0.6158, 0.8714, 0.0467], ["Ge", 0.8874, 0.6388, 0.0494], ["Si", 0.028, 0.2391, 0.9958], ["Ge", 0.2488, 0.0418, 0.0026], ["Si", 0.9905, 0.7787, 0.0025], ["Ge", 0.2837, 0.4758, 0.0001], ["Si", 0.4894, 0.2712, 0.0001], ["Ge", 0.7585, 0.9672, 0.996], ["Si", 0.5107, 0.7301, 0.0012], ["Ge", 0.7389, 0.5371, 0.004], ["O", 0.2806, 0.1596, 0.7893], ["Hf", 0.3298, 0.9175, 0.6134], ["Hf", 0.5429, 0.4582, 0.5866], ["O", 0.2766, 0.004, 0.5606], ["Hf", 0.253, 0.6392, 0.6583], ["Hf", 0.8993, 0.3957, 0.9007], ["O", 0.1322, 0.0137, 0.6368], ["O", 0.794, 0.8488, 0.6242], ["O", 0.3989, 0.6757, 0.699], ["Hf", 0.2439, 0.7243, 0.9337], ["Hf", 0.2584, 0.0087, 0.8893], ["O", 0.5967, 0.7906, 0.7004], ["O", 0.3487, 0.746, 0.7767], ["O", 0.4283, 0.3162, 0.5958], ["O", 0.1307, 0.7075, 0.8778], ["O", 0.4624, 0.5876, 0.8203], ["O", 0.4209, 0.0806, 0.6251], ["O", 0.6421, 0.6263, 0.4815], ["O", 0.2536, 0.9014, 0.8303], ["Hf", 0.1629, 0.7413, 0.812], ["Hf", 0.3834, 0.5573, 0.7564], ["O", 0.3538, 0.3793, 0.7731], ["Hf", 0.2845, 0.3724, 0.6375], ["Hf", 0.1175, 0.6485, 0.5642], ["O", 0.3468, 0.6877, 0.8804], ["O", 0.0433, 0.5392, 0.5178], ["O", 0.5044, 0.0323, 0.7203], ["O", 0.7905, 0.1766, 0.7988], ["O", 0.9037, 0.2873, 0.6115], ["O", 0.303, 0.8823, 0.684], ["Hf", 0.6854, 0.3207, 0.832], ["O", 0.62, 0.644, 0.5948], ["O", 0.6702, 0.1999, 0.7204], ["O", 0.0108, 0.2862, 0.8596], ["Hf", 0.639, 0.0488, 0.7778], ["O", 0.8425, 0.4095, 0.6988], ["Hf", 0.1525, 0.0262, 0.7907], ["O", 0.7633, 0.4021, 0.7784], ["O", 0.757, 0.1967, 0.5145], ["O", 0.5205, 0.3702, 0.8574], ["Hf", 0.6309, 0.8232, 0.576], ["O", 0.9865, 0.988, 0.5098], ["O", 0.1346, 0.2949, 0.6759], ["O", 0.5711, 0.5583, 0.7342], ["Hf", 0.4073, 0.5109, 0.8782], ["O", 0.8982, 0.9823, 0.8882], ["O", 0.7941, 0.2505, 0.88], ["Hf", 0.9275, 0.1304, 0.8477], ["O", 0.6722, 0.9626, 0.9438], ["O", 0.4988, 0.4773, 0.5214], ["O", 0.9103, 0.0613, 0.6041], ["O", 0.7231, 0.9919, 0.5621], ["O", 0.0035, 0.5084, 0.8679], ["O", 0.8245, 0.75, 0.9031], ["O", 0.8838, 0.3862, 0.4849], ["Hf", 0.1181, 0.4204, 0.8286], ["Hf", 0.4513, 0.851, 0.7264], ["O", 0.5351, 0.544, 0.9203], ["Hf", 0.9926, 0.8158, 0.8972], ["O", 0.2054, 0.7258, 0.5155], ["O", 0.0933, 0.7212, 0.6748], ["O", 0.7599, 0.977, 0.7321], ["O", 0.384, 0.1484, 0.8798], ["Hf", 0.8918, 0.8649, 0.7684], ["Hf", 0.9189, 0.7208, 0.6468], ["O", 0.7624, 0.9235, 0.812], ["O", 0.7972, 0.5083, 0.949], ["O", 0.7486, 0.4796, 0.8653], ["Hf", 0.4508, 0.7882, 0.8368], ["O", 0.1948, 0.5702, 0.7954], ["O", 0.3399, 0.0318, 0.9537], ["O", 0.6234, 0.0488, 0.8641], ["O", 0.2672, 0.2512, 0.5112], ["Hf", 0.1256, 0.9186, 0.6922], ["O", 0.8896, 0.8718, 0.9816], ["Hf", 0.7293, 0.9035, 0.8776], ["O", 0.3482, 0.9132, 0.4728], ["Hf", 0.3971, 0.2608, 0.8256], ["Hf", 0.8285, 0.2541, 0.7349], ["O", 0.9296, 0.5657, 0.6128], ["Hf", 0.5145, 0.06, 0.9172], ["Hf", 0.3508, 0.1639, 0.5593], ["O", 0.8359, 0.6935, 0.7627], ["O", 0.0547, 0.7135, 0.9597], ["O", 0.1162, 0.0803, 0.8564], ["O", 0.6963, 0.3534, 0.5839], ["O", 0.4948, 0.8403, 0.6185], ["O", 0.4765, 0.0872, 0.5154], ["O", 0.2012, 0.241, 0.5987], ["O", 0.9166, 0.1452, 0.6889], ["O", 0.107, 0.8575, 0.7596], ["O", 0.7757, 0.6295, 0.6753], ["Hf", 0.8909, 0.9156, 0.5586], ["O", 0.9983, 0.7796, 0.5849], ["O", 0.2624, 0.5464, 0.9469], ["Hf", 0.8109, 0.4413, 0.632], ["O", 0.2659, 0.4851, 0.7009], ["O", 0.973, 0.0427, 0.7893], ["O", 0.3852, 0.3602, 0.9808], ["O", 0.0879, 0.3286, 0.7718], ["O", 0.4242, 0.9143, 0.8874], ["O", 0.6312, 0.4652, 0.6509], ["Hf", 0.808, 0.0064, 0.6678], ["Hf", 0.6908, 0.6116, 0.9041], ["O", 0.5211, 0.9046, 0.7898], ["O", 0.6784, 0.1185, 0.638], ["O", 0.5523, 0.1921, 0.9616], ["O", 0.5267, 0.8498, 0.5241], ["O", 0.9693, 0.3138, 0.9557], ["O", 0.1622, 0.0785, 0.7254], ["O", 0.6133, 0.7573, 0.868], ["O", 0.4163, 0.5384, 0.63], ["O", 0.1859, 0.5212, 0.6108], ["O", 0.1548, 0.8964, 0.9251], ["O", 0.3786, 0.2697, 0.687], ["Hf", 0.0527, 0.1815, 0.6324], ["O", 0.9888, 0.8101, 0.828], ["Hf", 0.5174, 0.1568, 0.6735], ["Hf", 0.5641, 0.6386, 0.6632], ["Hf", 0.2284, 0.2751, 0.7343], ["O", 0.938, 0.8818, 0.6943], ["O", 0.1318, 0.1423, 0.9812], ["O", 0.276, 0.385, 0.8602], ["O", 0.5556, 0.204, 0.8003], ["Hf", 0.7666, 0.1777, 0.5793], ["O", 0.7841, 0.7884, 0.5255], ["Hf", 0.7513, 0.5518, 0.7375], ["O", 0.6389, 0.6644, 0.9824], ["O", 0.2481, 0.7512, 0.6045], ["O", 0.4005, 0.7691, 0.9686]]}, "structure_after_r2scan_melt": {"lattice_angstrom": [[11.106, 0.0, 0.0], [0.0, 11.106, 0.0], [0.0, 0.0, 29.839]], "sites_fractional": [["Si", 0.0498, 0.0362, 0.4623], ["Ge", 0.2008, 0.2058, 0.4688], ["Si", 0.9859, 0.4826, 0.4737], ["Ge", 0.2458, 0.7858, 0.468], ["Si", 0.4647, 0.9698, 0.4943], ["Ge", 0.7684, 0.267, 0.4682], ["Si", 0.5074, 0.5486, 0.4793], ["Ge", 0.7317, 0.7419, 0.4671], ["Si", 0.108, 0.3665, 0.4204], ["Ge", 0.3441, 0.156, 0.4138], ["Si", 0.1179, 0.8835, 0.4151], ["Ge", 0.3716, 0.6364, 0.4278], ["Si", 0.6277, 0.3702, 0.4206], ["Ge", 0.8825, 0.1212, 0.4231], ["Si", 0.6209, 0.8831, 0.4189], ["Ge", 0.8827, 0.6245, 0.4229], ["Si", 0.9987, 0.245, 0.3722], ["Ge", 0.2504, 0.9997, 0.3702], ["Si", 0.0004, 0.7505, 0.3732], ["Ge", 0.2422, 0.4974, 0.3772], ["Si", 0.5056, 0.2497, 0.372], ["Ge", 0.7485, 0.0016, 0.3733], ["Si", 0.5004, 0.7514, 0.374], ["Ge", 0.745, 0.505, 0.3746], ["Si", 0.1223, 0.125, 0.3257], ["Ge", 0.3778, 0.375, 0.3257], ["Si", 0.1223, 0.625, 0.3257], ["Ge", 0.3778, 0.875, 0.3257], ["Si", 0.6223, 0.125, 0.3257], ["Ge", 0.8778, 0.375, 0.3257], ["Si", 0.6223, 0.625, 0.3257], ["Ge", 0.8778, 0.875, 0.3257], ["Si", 0.0027, 0.0, 0.2792], ["Ge", 0.2472, 0.25, 0.2792], ["Si", 0.0027, 0.5, 0.2792], ["Ge", 0.2472, 0.75, 0.2792], ["Si", 0.5027, 0.0, 0.2792], ["Ge", 0.7472, 0.25, 0.2792], ["Si", 0.5027, 0.5, 0.2792], ["Ge", 0.7472, 0.75, 0.2792], ["Si", 0.1223, 0.375, 0.2326], ["Ge", 0.3778, 0.125, 0.2326], ["Si", 0.1223, 0.875, 0.2326], ["Ge", 0.3778, 0.625, 0.2326], ["Si", 0.6223, 0.375, 0.2326], ["Ge", 0.8778, 0.125, 0.2326], ["Si", 0.6223, 0.875, 0.2326], ["Ge", 0.8778, 0.625, 0.2326], ["Si", 0.0027, 0.25, 0.1861], ["Ge", 0.2472, 0.0, 0.1861], ["Si", 0.0027, 0.75, 0.1861], ["Ge", 0.2472, 0.5, 0.1861], ["Si", 0.5027, 0.25, 0.1861], ["Ge", 0.7472, 0.0, 0.1861], ["Si", 0.5027, 0.75, 0.1861], ["Ge", 0.7472, 0.5, 0.1861], ["Si", 0.1223, 0.125, 0.1396], ["Ge", 0.3778, 0.375, 0.1396], ["Si", 0.1223, 0.625, 0.1396], ["Ge", 0.3778, 0.875, 0.1396], ["Si", 0.6223, 0.125, 0.1396], ["Ge", 0.8778, 0.375, 0.1396], ["Si", 0.6223, 0.625, 0.1396], ["Ge", 0.8778, 0.875, 0.1396], ["Si", 0.0059, 0.9991, 0.0931], ["Ge", 0.2494, 0.2495, 0.0913], ["Si", 0.0072, 0.4947, 0.091], ["Ge", 0.2546, 0.7467, 0.0915], ["Si", 0.5076, 0.9983, 0.0909], ["Ge", 0.7501, 0.2441, 0.0922], ["Si", 0.5057, 0.4977, 0.0935], ["Ge", 0.7558, 0.7413, 0.0939], ["Si", 0.1281, 0.3757, 0.0392], ["Ge", 0.3828, 0.1252, 0.0437], ["Si", 0.1264, 0.8735, 0.0464], ["Ge", 0.3881, 0.6211, 0.0432], ["Si", 0.6341, 0.3785, 0.0468], ["Ge", 0.8842, 0.1212, 0.0439], ["Si", 0.63, 0.8654, 0.0466], ["Ge", 0.879, 0.6162, 0.0451], ["Si", 0.0188, 0.2251, 0.9968], ["Ge", 0.2297, 0.0209, 0.999], ["Si", 0.9912, 0.7589, 0.0024], ["Ge", 0.285, 0.4852, 0.9919], ["Si", 0.4949, 0.2757, 0.0033], ["Ge", 0.7816, 0.9647, 0.0012], ["Si", 0.5429, 0.7191, 0.0001], ["Ge", 0.749, 0.4996, 0.9925], ["O", 0.1968, 0.9099, 0.6906], ["Hf", 0.5227, 0.0242, 0.6579], ["Hf", 0.3317, 0.8049, 0.6536], ["O", 0.6569, 0.9163, 0.6812], ["Hf", 0.1211, 0.5927, 0.5499], ["Hf", 0.8811, 0.4164, 0.9104], ["O", 0.0081, 0.7334, 0.5804], ["O", 0.0267, 0.1404, 0.6702], ["O", 0.4387, 0.6783, 0.6943], ["Hf", 0.1006, 0.6228, 0.9026], ["Hf", 0.009, 0.9148, 0.8155], ["O", 0.3581, 0.1121, 0.7869], ["O", 0.0455, 0.7323, 0.8416], ["O", 0.3867, 0.3098, 0.5602], ["O", 0.873, 0.8329, 0.7011], ["O", 0.0768, 0.7725, 0.7502], ["O", 0.8013, 0.0924, 0.6933], ["O", 0.6353, 0.6135, 0.4713], ["O", 0.2173, 0.5649, 0.7347], ["Hf", 0.1094, 0.6225, 0.7831], ["Hf", 0.6088, 0.7338, 0.6714], ["O", 0.0459, 0.3903, 0.6983], ["Hf", 0.4285, 0.4778, 0.5911], ["Hf", 0.2179, 0.2441, 0.5636], ["O", 0.1636, 0.9612, 0.7901], ["O", 0.2575, 0.1323, 0.7106], ["O", 0.3288, 0.3439, 0.7414], ["O", 0.1902, 0.2994, 0.8336], ["O", 0.123, 0.5392, 0.4859], ["O", 0.2544, 0.7466, 0.8956], ["Hf", 0.8487, 0.6689, 0.7323], ["O", 0.7406, 0.1137, 0.8512], ["O", 0.7696, 0.3345, 0.6876], ["O", 0.9364, 0.3041, 0.861], ["Hf", 0.3905, 0.8635, 0.9112], ["O", 0.8111, 0.9656, 0.5858], ["Hf", 0.8886, 0.1732, 0.819], ["O", 0.8943, 0.0177, 0.7782], ["O", 0.6899, 0.239, 0.5201], ["O", 0.0759, 0.4373, 0.9063], ["Hf", 0.8456, 0.6576, 0.5745], ["O", 0.7606, 0.7583, 0.5281], ["O", 0.5048, 0.8391, 0.623], ["O", 0.426, 0.8877, 0.7878], ["Hf", 0.6062, 0.4679, 0.8337], ["O", 0.7255, 0.4197, 0.8786], ["O", 0.9625, 0.2731, 0.9496], ["Hf", 0.109, 0.2622, 0.8899], ["O", 0.8534, 0.7978, 0.7846], ["O", 0.4801, 0.5384, 0.5315], ["O", 0.0262, 0.9702, 0.5106], ["O", 0.8793, 0.2252, 0.5994], ["O", 0.2722, 0.5428, 0.934], ["O", 0.4726, 0.7265, 0.863], ["O", 0.8886, 0.3646, 0.4953], ["Hf", 0.712, 0.9663, 0.8835], ["Hf", 0.519, 0.0552, 0.8166], ["O", 0.2698, 0.238, 0.916], ["Hf", 0.7505, 0.9399, 0.7435], ["O", 0.2488, 0.8939, 0.6053], ["O", 0.5258, 0.1797, 0.6907], ["O", 0.8155, 0.2583, 0.7661], ["O", 0.4911, 0.2008, 0.8545], ["Hf", 0.0487, 0.7984, 0.6814], ["Hf", 0.9191, 0.3756, 0.5682], ["O", 0.6269, 0.0879, 0.7623], ["O", 0.7288, 0.9972, 0.9468], ["O", 0.5464, 0.5753, 0.628], ["Hf", 0.5459, 0.7546, 0.798], ["O", 0.7273, 0.5929, 0.6896], ["O", 0.8436, 0.852, 0.8697], ["O", 0.5178, 0.9722, 0.8819], ["O", 0.3641, 0.1051, 0.6347], ["Hf", 0.2979, 0.9711, 0.7488], ["O", 0.8889, 0.8517, 0.9844], ["Hf", 0.8534, 0.6911, 0.841], ["O", 0.5523, 0.8836, 0.5229], ["Hf", 0.3596, 0.2662, 0.6771], ["Hf", 0.221, 0.2327, 0.7749], ["O", 0.9379, 0.5502, 0.5269], ["Hf", 0.4363, 0.28, 0.9076], ["Hf", 0.549, 0.2074, 0.5588], ["O", 0.4663, 0.5795, 0.7881], ["O", 0.0633, 0.6915, 0.9623], ["O", 0.0423, 0.2165, 0.7667], ["O", 0.2636, 0.5409, 0.5827], ["O", 0.7247, 0.7395, 0.6147], ["O", 0.4603, 0.1047, 0.515], ["O", 0.0895, 0.3539, 0.5478], ["O", 0.0254, 0.9369, 0.6305], ["O", 0.9854, 0.6247, 0.6893], ["O", 0.7861, 0.4893, 0.5962], ["Hf", 0.1007, 0.8977, 0.5649], ["O", 0.5251, 0.9768, 0.4435], ["O", 0.464, 0.4483, 0.8769], ["Hf", 0.1308, 0.5106, 0.6634], ["O", 0.0275, 0.5035, 0.6071], ["O", 0.4143, 0.9202, 0.6973], ["O", 0.4005, 0.3732, 0.9793], ["O", 0.328, 0.4512, 0.6622], ["O", 0.2892, 0.9682, 0.9475], ["O", 0.5956, 0.0605, 0.5961], ["Hf", 0.651, 0.2603, 0.7341], ["Hf", 0.3539, 0.5962, 0.8739], ["O", 0.9325, 0.5748, 0.7854], ["O", 0.2133, 0.2618, 0.632], ["O", 0.5436, 0.218, 0.956], ["O", 0.3287, 0.9153, 0.4885], ["O", 0.9126, 0.5889, 0.8938], ["O", 0.6869, 0.6317, 0.8226], ["O", 0.0165, 0.0695, 0.8533], ["O", 0.5622, 0.3405, 0.6094], ["O", 0.5249, 0.4147, 0.4569], ["O", 0.6494, 0.9027, 0.8145], ["O", 0.541, 0.4098, 0.7024], ["Hf", 0.1813, 0.0645, 0.646], ["O", 0.6539, 0.7606, 0.7407], ["Hf", 0.6705, 0.4482, 0.6501], ["Hf", 0.6593, 0.8807, 0.5766], ["Hf", 0.4013, 0.5183, 0.7269], ["O", 0.1456, 0.0835, 0.5765], ["O", 0.1154, 0.1264, 0.9793], ["O", 0.6013, 0.3494, 0.7879], ["O", 0.2066, 0.568, 0.8385], ["Hf", 0.8816, 0.0687, 0.6335], ["O", 0.1898, 0.6908, 0.6564], ["Hf", 0.9394, 0.2528, 0.7131], ["O", 0.6395, 0.6212, 0.9808], ["O", 0.1779, 0.7592, 0.5235], ["O", 0.482, 0.782, 0.957]]}, "structure_after_r2scan": {"lattice_angstrom": [[11.106, 0.0, 0.0], [0.0, 11.106, 0.0], [0.0, 0.0, 29.839]], "sites_fractional": [["Si", 0.0481, 0.0338, 0.4631], ["Ge", 0.1932, 0.2047, 0.4698], ["Si", 0.9869, 0.4864, 0.4742], ["Ge", 0.248, 0.7874, 0.4696], ["Si", 0.4641, 0.9703, 0.4955], ["Ge", 0.7691, 0.2702, 0.47], ["Si", 0.5023, 0.549, 0.4809], ["Ge", 0.7274, 0.7408, 0.4682], ["Si", 0.107, 0.3644, 0.421], ["Ge", 0.342, 0.1503, 0.4144], ["Si", 0.1157, 0.8808, 0.4163], ["Ge", 0.3683, 0.636, 0.4272], ["Si", 0.6238, 0.3678, 0.4215], ["Ge", 0.881, 0.1213, 0.4242], ["Si", 0.615, 0.8807, 0.4188], ["Ge", 0.8788, 0.6236, 0.424], ["Si", 0.9973, 0.2457, 0.3719], ["Ge", 0.248, 0.996, 0.3704], ["Si", 0.9988, 0.7463, 0.3732], ["Ge", 0.2422, 0.4976, 0.3776], ["Si", 0.5032, 0.2469, 0.3732], ["Ge", 0.7487, 0.0011, 0.3742], ["Si", 0.4973, 0.7469, 0.374], ["Ge", 0.7455, 0.502, 0.3746], ["Si", 0.1223, 0.125, 0.3257], ["Ge", 0.3778, 0.375, 0.3257], ["Si", 0.1223, 0.625, 0.3257], ["Ge", 0.3778, 0.875, 0.3257], ["Si", 0.6223, 0.125, 0.3257], ["Ge", 0.8778, 0.375, 0.3257], ["Si", 0.6223, 0.625, 0.3257], ["Ge", 0.8778, 0.875, 0.3257], ["Si", 0.0027, 0.0, 0.2792], ["Ge", 0.2472, 0.25, 0.2792], ["Si", 0.0027, 0.5, 0.2792], ["Ge", 0.2472, 0.75, 0.2792], ["Si", 0.5027, 0.0, 0.2792], ["Ge", 0.7472, 0.25, 0.2792], ["Si", 0.5027, 0.5, 0.2792], ["Ge", 0.7472, 0.75, 0.2792], ["Si", 0.1223, 0.375, 0.2326], ["Ge", 0.3778, 0.125, 0.2326], ["Si", 0.1223, 0.875, 0.2326], ["Ge", 0.3778, 0.625, 0.2326], ["Si", 0.6223, 0.375, 0.2326], ["Ge", 0.8778, 0.125, 0.2326], ["Si", 0.6223, 0.875, 0.2326], ["Ge", 0.8778, 0.625, 0.2326], ["Si", 0.0027, 0.25, 0.1861], ["Ge", 0.2472, 0.0, 0.1861], ["Si", 0.0027, 0.75, 0.1861], ["Ge", 0.2472, 0.5, 0.1861], ["Si", 0.5027, 0.25, 0.1861], ["Ge", 0.7472, 0.0, 0.1861], ["Si", 0.5027, 0.75, 0.1861], ["Ge", 0.7472, 0.5, 0.1861], ["Si", 0.1223, 0.125, 0.1396], ["Ge", 0.3778, 0.375, 0.1396], ["Si", 0.1223, 0.625, 0.1396], ["Ge", 0.3778, 0.875, 0.1396], ["Si", 0.6223, 0.125, 0.1396], ["Ge", 0.8778, 0.375, 0.1396], ["Si", 0.6223, 0.625, 0.1396], ["Ge", 0.8778, 0.875, 0.1396], ["Si", 0.0038, 0.0007, 0.0928], ["Ge", 0.2462, 0.253, 0.0914], ["Si", 0.0057, 0.5003, 0.0902], ["Ge", 0.2477, 0.7531, 0.0904], ["Si", 0.5017, 0.0017, 0.0906], ["Ge", 0.7491, 0.2489, 0.0924], ["Si", 0.5014, 0.5036, 0.0929], ["Ge", 0.7516, 0.7457, 0.0931], ["Si", 0.1285, 0.3794, 0.0399], ["Ge", 0.3794, 0.1346, 0.0433], ["Si", 0.1227, 0.882, 0.0433], ["Ge", 0.3865, 0.6353, 0.0432], ["Si", 0.6369, 0.3907, 0.0486], ["Ge", 0.8814, 0.1248, 0.045], ["Si", 0.6287, 0.8724, 0.0466], ["Ge", 0.8795, 0.6229, 0.0438], ["Si", 0.0172, 0.2333, 0.9988], ["Ge", 0.2289, 0.0306, 0.9947], ["Si", 0.9869, 0.7682, 0.9995], ["Ge", 0.2819, 0.4993, 0.99], ["Si", 0.4973, 0.2867, 0.0066], ["Ge", 0.7766, 0.9715, 0.9998], ["Si", 0.5394, 0.7308, 0.9987], ["Ge", 0.7459, 0.5089, 0.9914], ["O", 0.2044, 0.9103, 0.6928], ["Hf", 0.5285, 0.0331, 0.6618], ["Hf", 0.3361, 0.8092, 0.6558], ["O", 0.6622, 0.9149, 0.6809], ["Hf", 0.1181, 0.5907, 0.5522], ["Hf", 0.8763, 0.4113, 0.9086], ["O", 0.0083, 0.7383, 0.5799], ["O", 0.0222, 0.1322, 0.6732], ["O", 0.435, 0.6755, 0.6957], ["Hf", 0.0991, 0.6293, 0.8996], ["Hf", 0.0083, 0.9108, 0.8051], ["O", 0.3835, 0.0862, 0.7874], ["O", 0.0268, 0.7419, 0.8427], ["O", 0.3817, 0.3052, 0.5634], ["O", 0.8775, 0.8299, 0.7041], ["O", 0.0987, 0.7921, 0.7556], ["O", 0.7856, 0.1266, 0.6847], ["O", 0.6316, 0.6142, 0.4789], ["O", 0.2176, 0.5572, 0.7349], ["Hf", 0.104, 0.6238, 0.7803], ["Hf", 0.6053, 0.7325, 0.6707], ["O", 0.052, 0.3882, 0.6945], ["Hf", 0.4241, 0.4766, 0.5931], ["Hf", 0.211, 0.2461, 0.566], ["O", 0.1591, 0.0101, 0.7881], ["O", 0.2454, 0.131, 0.7132], ["O", 0.3267, 0.3319, 0.7463], ["O", 0.1915, 0.2514, 0.842], ["O", 0.1234, 0.5386, 0.4881], ["O", 0.2593, 0.7518, 0.8905], ["Hf", 0.8413, 0.6673, 0.7325], ["O", 0.7282, 0.1083, 0.8434], ["O", 0.7856, 0.3555, 0.6855], ["O", 0.9412, 0.2806, 0.8663], ["Hf", 0.391, 0.8727, 0.9072], ["O", 0.8091, 0.9709, 0.5853], ["Hf", 0.8937, 0.1675, 0.8167], ["O", 0.8907, 0.0179, 0.7696], ["O", 0.6903, 0.2445, 0.5219], ["O", 0.0746, 0.4409, 0.9066], ["Hf", 0.8446, 0.6625, 0.5745], ["O", 0.765, 0.7664, 0.5277], ["O", 0.5034, 0.8426, 0.6245], ["O", 0.3785, 0.8085, 0.7834], ["Hf", 0.5932, 0.4381, 0.8319], ["O", 0.7264, 0.4062, 0.8727], ["O", 0.9504, 0.2894, 0.9548], ["Hf", 0.1148, 0.2673, 0.9006], ["O", 0.846, 0.798, 0.7872], ["O", 0.4569, 0.5365, 0.5319], ["O", 0.0284, 0.9659, 0.511], ["O", 0.889, 0.231, 0.5992], ["O", 0.2701, 0.5515, 0.9312], ["O", 0.4809, 0.7367, 0.8628], ["O", 0.8916, 0.3656, 0.4955], ["Hf", 0.6941, 0.9684, 0.8847], ["Hf", 0.55, 0.1154, 0.8137], ["O", 0.2775, 0.2641, 0.9254], ["Hf", 0.7383, 0.9341, 0.7456], ["O", 0.2512, 0.8928, 0.6058], ["O", 0.5195, 0.1984, 0.6884], ["O", 0.8176, 0.2635, 0.7651], ["O", 0.5028, 0.2444, 0.8588], ["Hf", 0.0524, 0.804, 0.6852], ["Hf", 0.9167, 0.3831, 0.5691], ["O", 0.6354, 0.0893, 0.7524], ["O", 0.7234, 0.0131, 0.9461], ["O", 0.5425, 0.58, 0.6272], ["Hf", 0.5427, 0.748, 0.7982], ["O", 0.7369, 0.6031, 0.6828], ["O", 0.7655, 0.8101, 0.8764], ["O", 0.5143, 0.9898, 0.8774], ["O", 0.3647, 0.0943, 0.6393], ["Hf", 0.3039, 0.9463, 0.7537], ["O", 0.886, 0.8624, 0.9813], ["Hf", 0.8366, 0.6808, 0.8416], ["O", 0.5518, 0.8841, 0.5238], ["Hf", 0.346, 0.2578, 0.6818], ["Hf", 0.2179, 0.2017, 0.78], ["O", 0.9352, 0.5558, 0.5268], ["Hf", 0.4412, 0.3085, 0.9148], ["Hf", 0.5484, 0.2097, 0.5595], ["O", 0.4506, 0.5584, 0.7965], ["O", 0.0548, 0.703, 0.9574], ["O", 0.0402, 0.224, 0.7697], ["O", 0.2524, 0.5374, 0.5928], ["O", 0.7225, 0.7455, 0.6136], ["O", 0.4605, 0.1042, 0.516], ["O", 0.0921, 0.3677, 0.5517], ["O", 0.0261, 0.9329, 0.6324], ["O", 0.9989, 0.6298, 0.699], ["O", 0.7808, 0.4935, 0.5927], ["Hf", 0.1032, 0.8953, 0.566], ["O", 0.5236, 0.9765, 0.4444], ["O", 0.4728, 0.4712, 0.883], ["Hf", 0.1395, 0.5153, 0.6625], ["O", 0.0152, 0.5155, 0.6092], ["O", 0.4246, 0.9247, 0.7015], ["O", 0.4113, 0.396, 0.9826], ["O", 0.3307, 0.4426, 0.6659], ["O", 0.2874, 0.9792, 0.943], ["O", 0.592, 0.0662, 0.5978], ["Hf", 0.6634, 0.2636, 0.7266], ["Hf", 0.357, 0.6055, 0.8663], ["O", 0.9292, 0.5764, 0.7841], ["O", 0.2094, 0.2555, 0.6335], ["O", 0.5472, 0.2298, 0.9597], ["O", 0.329, 0.9179, 0.4901], ["O", 0.9105, 0.5835, 0.8916], ["O", 0.6787, 0.6049, 0.8169], ["O", 0.9758, 0.0303, 0.8513], ["O", 0.5661, 0.3471, 0.608], ["O", 0.5242, 0.4156, 0.4585], ["O", 0.6203, 0.9126, 0.8033], ["O", 0.5586, 0.4271, 0.7073], ["Hf", 0.1802, 0.0613, 0.6474], ["O", 0.6547, 0.7498, 0.7398], ["Hf", 0.672, 0.4559, 0.6483], ["Hf", 0.6565, 0.8871, 0.5776], ["Hf", 0.3977, 0.5105, 0.7295], ["O", 0.1407, 0.0837, 0.5787], ["O", 0.112, 0.1386, 0.9729], ["O", 0.5887, 0.3027, 0.7871], ["O", 0.1972, 0.5723, 0.8358], ["Hf", 0.8804, 0.0758, 0.6321], ["O", 0.1877, 0.6975, 0.6578], ["Hf", 0.9433, 0.2596, 0.712], ["O", 0.6316, 0.6291, 0.981], ["O", 0.186, 0.7546, 0.5258], ["O", 0.4784, 0.8006, 0.9563]]}, "definitions": "The barrier for holes is the channel's valence edge less the insulator's, and that for electrons is the insulator's conduction edge less the channel's. By our own rule, the glass's valence edge passes over one filled level for every 20 anions, which in oxides usually puts it 0.2 to 0.7 eV under the highest, and with nitrogen can put it further. Its conduction edge passes over up to as many empty levels that are spread over fewer than ten atoms.", "run_times": ["r²SCAN and HSE06 on the channel's crystal in our DFT code (8 atoms): 40 s on 16 vCPUs (AMD EPYC).", "melt, quench and vibrations of the glass with PET-MAD, 6 runs (99 atoms): 858 to 1,550 s each on 4 vCPUs (AMD EPYC, Intel Xeon).", "r²SCAN relaxation of the glass in our DFT code, 6 runs (99 atoms): 121 to 575 s each on 16 vCPUs (AMD EPYC, Intel Xeon).", "levels of the glass in our DFT code, once with HSE06 and twice with dielectric-dependent PBE0, 6 runs (99 atoms): 457 to 883 s each on 16 vCPUs (AMD EPYC, Intel Xeon).", "melt and quench of the insulator on the channel with PET-MAD, 4 runs (218 atoms): 812 to 1,100 s each on 16 vCPUs (AMD EPYC).", "r²SCAN dynamics of the stack in our DFT code, 156 runs (218 atoms): 630 to 4,223 s each on 16 vCPUs (AMD EPYC, Intel Xeon).", "r²SCAN relaxation of the stack in our DFT code, 8 runs (218 atoms): 183 to 435 s each on 16 vCPUs (AMD EPYC, Intel Xeon)."]}